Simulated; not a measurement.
{"material": "amorphous SiO₂/largely crystalline HfO₂ with an oxide layer of 75% Pm and 25% Pb", "family": "dipole layers between amorphous silica and largely crystalline hafnia", "design": {"dopant": "Pm", "codopant": "Pb", "share": 25}, "added_cations_1e14_per_cm2": {"Pb": 1.81, "Pm": 5.44}, "method": "Learned potentials made this structure. NEP89 quenched the two films, and PET-MAD relaxed them, and then, with every mass set to 25 u, melted the middle of the stack at 5000 K, held it at 3200 K for 4.5 ps, cooled it to 1400 K in 9 ps and then to 100 K, and relaxed it. r²SCAN in our DFT code at 500 eV (PAW, Γ point, dipole correction) then relaxed it for up to 12 steps, towards 0.12 eV/Å. Atoms tagged 0 stayed where the potentials put them, and those tagged 2 moved as one body. The undoped stacks' and crystalline oxides' values were calculated beforehand in our DFT code, with the same PAW files. A threshold shift is the vacuum step of a blank, which is the same stack with a layer of HfO₂, less this stack's. The learned potential is poor for open 4f shells, so it melted La in place of Pm, and only the DFT relaxation tells the two apart. There Pm is trivalent, with its 4f electrons held in the core, so their levels are left out of the gap.", "check_against_measurements": "This method missed its check: for six elements, differences between mean shifts were 0.32 V off, where 0.25 was allowed and predicting no change gives 0.44. That supports a large change's direction, and not its size. The other quantities are unchecked. No measured shift was compared for Pb. No measured shift was compared for Pm.", "limits": "There is no silicon channel, gate metal or fixed charge, and the layer was put at the interface by hand. The potentials have no explicit long-range electrostatics. PET-MAD's energies favour large dipoles more than r²SCAN's do, so it probably exaggerates differences between layers. The slab's free faces can set its gap. The melt's height is fixed by an assumed volume for each oxide, which the added thickness mostly repeats.", "note": "This is one small glass. Its step scatters from glass to glass by 0.6 to 1.2 V, depending on the layer, so only the mean of many is a prediction. A state's shares are as our DFT code divides it among the atoms, and another division would give other shares.", "caution": "Some of these results are doubtful; see the notes after them.", "zero_of_the_shifts": "The blank only adds HfO₂ to HfO₂, which should shift nothing, yet its vacuum step lies 0.26 ± 0.05 V from that of the stack with no layer, for an unknown cause. So the zero of these shifts is unsure by about that much, and those from the blank were mostly more negative than the measured ones.", "threshold_shift_of_all_cells_V": {"mean": -0.621, "standard_error": 0.069, "cells": 128, "mean_from_the_stack_with_no_layer": -0.356}, "r2SCAN": {"vacuum_step_hafnia_less_silica_eV": -0.285, "slab_gap_eV": 3.626, "highest_filled_state_shares": {"Si": 0.02, "O": 0.96, "Hf": 0.0, "Pm": 0.02, "Pb": 0.0}, "lowest_empty_state_shares": {"Si": 0.06, "O": 0.46, "Hf": 0.04, "Pm": 0.03, "Pb": 0.41}, "threshold_shift_V": -1.134, "largest_force_left_eV_per_angstrom": 0.078, "dopants": {"Pb": {"effective_coordination_number": 4.03, "oxygen_bond_angstrom": 2.445, "share_of_its_oxygens_on_Si": 0.7, "share_of_its_oxygens_on_Hf": 0.4}, "Pm": {"effective_coordination_number": 5.4, "oxygen_bond_angstrom": 2.38, "share_of_its_oxygens_on_Si": 0.61, "share_of_its_oxygens_on_Hf": 0.5}}, "Si_O_Si_bridges": 38, "oxygens_on_one_Si": 19, "O_O_bonds": 0}, "structure_from_the_learned_potentials": {"cell_angstrom": [10.5, 10.5, 30.0], "elements": "Si O O Si Si Si Si O O Si Si O Si O O O O O O Si O O Si O O O O Si O Si O Si O O O O O O Si O O O Si O Si O Si Si O Si O Si Si O O Si O O O O O O O Si O Si O O O O O O O O O Hf Hf Hf O O O Hf O Hf O Hf O Hf Hf Hf O O O Hf O O Hf Hf O O Hf Hf O O O Hf O O Hf O O Hf O O O O O Hf Hf O O Hf O O Hf O O Hf Hf O O O O O O O O O O O Hf O O O Pm O O Pm O O O Pb Pm O Pm Pm O O Pb Pm O O O", "tags": "0001100000110101011101100110010111110111010011111000110111100100101010101212122222122221221121121121212111221112112121221122122221112112112111221111111111111111111", "positions_angstrom": [[0.76, 0.581, 6.13], [4.452, 4.374, 8.296], [8.65, 3.185, 7.02], [9.129, 1.624, 12.255], [9.749, 4.281, 10.802], [4.683, 7.5, 6.83], [5.706, 1.906, 6.223], [0.191, 9.733, 6.837], [2.17, 0.05, 5.478], [8.631, 1.666, 6.43], [5.081, 8.105, 9.445], [2.612, 5.368, 13.019], [9.533, 9.768, 7.98], [5.255, 2.737, 11.797], [4.379, 6.017, 6.217], [8.573, 5.231, 11.445], [1.183, 1.844, 7.056], [5.809, 1.938, 14.234], [1.72, 8.534, 17.021], [2.049, 9.106, 15.561], [5.341, 3.475, 5.958], [5.338, 9.848, 9.486], [3.377, 3.366, 17.628], [3.704, 10.429, 7.733], [3.813, 7.754, 8.186], [1.871, 7.822, 14.511], [9.438, 8.294, 11.744], [9.352, 4.511, 7.623], [2.787, 3.875, 6.32], [8.107, 5.226, 13.007], [4.206, 8.718, 5.839], [9.95, 3.528, 14.512], [10.148, 9.835, 9.483], [8.975, 3.617, 15.81], [2.122, 6.701, 18.917], [7.413, 6.489, 13.732], [7.197, 1.58, 5.68], [4.421, 7.689, 10.8], [3.525, 3.643, 9.367], [0.772, 4.596, 11.263], [8.646, 0.603, 7.673], [9.541, 4.918, 13.723], [1.56, 3.396, 7.267], [2.054, 3.38, 8.812], [2.286, 4.395, 11.828], [3.484, 9.835, 15.305], [10.353, 9.426, 11.058], [3.912, 1.846, 11.608], [9.46, 2.735, 11.154], [7.62, 7.162, 7.978], [9.89, 1.242, 5.437], [4.726, 0.668, 8.763], [6.067, 6.991, 14.678], [2.587, 2.732, 12.033], [8.622, 8.436, 7.975], [6.43, 2.495, 12.879], [6.614, 7.33, 9.356], [3.985, 1.913, 9.811], [3.918, 0.406, 12.202], [9.582, 4.357, 9.219], [0.354, 4.46, 6.988], [9.887, 0.257, 11.987], [4.675, 0.869, 5.503], [4.265, 4.461, 6.672], [7.115, 3.935, 13.266], [3.661, 10.243, 6.108], [3.42, 4.58, 10.639], [8.454, 5.859, 7.394], [5.166, 5.697, 15.048], [5.608, 1.663, 7.84], [9.577, 2.164, 13.71], [6.298, 7.531, 7.091], [2.275, 1.639, 20.879], [6.597, 1.558, 24.561], [2.384, 8.542, 20.537], [5.159, 1.557, 23.035], [1.046, 8.464, 18.908], [10.415, 5.052, 23.031], [6.272, 10.306, 22.748], [9.042, 5.051, 24.499], [3.746, 6.812, 22.555], [10.409, 1.556, 23.032], [3.339, 3.076, 16.06], [5.157, 8.558, 23.04], [3.744, 10.31, 22.552], [7.745, 10.305, 24.133], [9.004, 3.296, 22.547], [3.482, 6.734, 20.452], [7.747, 6.804, 24.133], [7.748, 3.301, 24.131], [0.892, 10.166, 15.058], [7.601, 8.547, 20.918], [3.786, 8.562, 24.513], [0.886, 5.138, 19.194], [6.504, 3.268, 18.883], [8.997, 6.806, 22.548], [8.933, 10.052, 20.372], [3.242, 10.4, 20.444], [1.345, 8.557, 24.56], [7.306, 5.236, 17.252], [2.495, 6.806, 24.137], [3.382, 3.177, 20.518], [6.28, 3.305, 22.74], [9.794, 1.373, 20.464], [1.721, 10.39, 19.032], [5.786, 1.384, 18.786], [1.031, 3.304, 22.74], [6.603, 5.053, 24.56], [8.401, 8.404, 16.969], [7.248, 0.072, 19.339], [8.327, 9.704, 15.48], [2.496, 3.304, 24.134], [9.628, 9.503, 18.423], [4.819, 8.521, 21.044], [1.024, 6.806, 22.747], [10.232, 8.513, 20.81], [1.022, 10.307, 22.746], [8.79, 6.896, 20.404], [2.492, 10.308, 24.137], [9.038, 8.556, 24.503], [10.095, 5.214, 20.876], [6.051, 8.729, 19.55], [3.788, 1.557, 24.509], [3.753, 3.303, 22.551], [9.372, 5.258, 16.973], [6.272, 6.807, 22.749], [1.351, 5.054, 24.56], [10.409, 8.557, 23.033], [5.164, 5.054, 23.036], [9.717, 4.0, 18.55], [6.587, 7.833, 16.003], [7.426, 5.472, 20.305], [8.994, 10.307, 22.546], [4.838, 5.005, 20.708], [7.441, 7.558, 18.607], [6.598, 8.556, 24.563], [4.952, 1.604, 20.865], [2.296, 4.943, 20.712], [1.345, 1.56, 24.561], [0.869, 5.294, 16.93], [6.037, 5.41, 18.851], [9.979, 6.755, 18.705], [3.791, 5.055, 24.505], [9.038, 1.551, 24.506], [8.395, 3.355, 20.314], [3.928, 2.199, 18.607], [2.03, 3.525, 18.556], [5.862, 10.163, 15.148], [9.395, 7.101, 15.946], [4.399, 4.629, 17.732], [4.658, 10.106, 18.939], [0.36, 1.393, 18.266], [9.873, 8.596, 13.961], [1.373, 9.185, 11.497], [6.2, 3.598, 15.978], [2.506, 5.547, 15.325], [6.053, 1.327, 16.838], [7.511, 1.439, 12.285], [2.276, 1.567, 14.482], [3.312, 8.529, 12.517], [4.894, 7.081, 18.98], [5.336, 8.152, 13.817], [1.023, 3.555, 14.727]]}, "structure_after_r2SCAN": {"cell_angstrom": [10.5, 10.5, 30.0], "elements": "Si O O Si Si Si Si O O Si Si O Si O O O O O O Si O O Si O O O O Si O Si O Si O O O O O O Si O O O Si O Si O Si Si O Si O Si Si O O Si O O O O O O O Si O Si O O O O O O O O O Hf Hf Hf O O O Hf O Hf O Hf O Hf Hf Hf O O O Hf O O Hf Hf O O Hf Hf O O O Hf O O Hf O O Hf O O O O O Hf Hf O O Hf O O Hf O O Hf Hf O O O O O O O O O O O Hf O O O Pm O O Pm O O O Pb Pm O Pm Pm O O Pb Pm O O O", "tags": "0001100000110101011101100110010111110111010011111000110111100100101010101212122222122221221121121121212111221112112121221122122221112112112111221111111111111111111", "positions_angstrom": [[0.76, 0.581, 6.13], [4.452, 4.374, 8.296], [8.65, 3.185, 7.02], [9.281, 1.533, 12.161], [9.811, 4.178, 10.792], [4.683, 7.5, 6.83], [5.706, 1.906, 6.223], [0.191, 9.733, 6.837], [2.17, 0.05, 5.478], [8.631, 1.666, 6.43], [5.084, 8.108, 9.456], [2.706, 5.258, 13.039], [9.533, 9.768, 7.98], [5.289, 2.59, 11.876], [4.379, 6.017, 6.217], [8.564, 4.984, 11.505], [1.183, 1.844, 7.056], [6.025, 1.598, 14.201], [1.902, 8.306, 17.005], [2.176, 8.889, 15.544], [5.341, 3.475, 5.958], [5.357, 9.844, 9.457], [3.601, 3.042, 17.588], [3.704, 10.429, 7.733], [3.813, 7.754, 8.186], [2.057, 7.617, 14.479], [9.557, 8.179, 11.798], [9.352, 4.511, 7.623], [2.787, 3.875, 6.32], [8.123, 5.059, 13.075], [4.206, 8.718, 5.839], [10.091, 3.419, 14.48], [10.159, 9.764, 9.49], [9.193, 3.4, 15.818], [2.353, 6.422, 18.887], [7.41, 6.328, 13.775], [7.197, 1.58, 5.68], [4.431, 7.702, 10.815], [3.531, 3.627, 9.369], [0.81, 4.581, 11.278], [8.646, 0.603, 7.673], [9.576, 4.824, 13.776], [1.56, 3.396, 7.267], [2.054, 3.38, 8.812], [2.318, 4.319, 11.85], [3.564, 9.72, 15.284], [10.451, 9.304, 11.065], [3.921, 1.764, 11.612], [9.705, 2.584, 11.024], [7.62, 7.162, 7.978], [9.89, 1.242, 5.437], [4.726, 0.668, 8.763], [6.076, 6.858, 14.727], [2.604, 2.654, 12.024], [8.622, 8.436, 7.975], [6.54, 2.301, 12.869], [6.614, 7.321, 9.35], [4.006, 1.897, 9.81], [3.871, 0.305, 12.164], [9.582, 4.357, 9.219], [0.354, 4.46, 6.988], [10.009, 0.135, 11.998], [4.675, 0.869, 5.503], [4.265, 4.461, 6.672], [7.134, 3.76, 13.391], [3.661, 10.243, 6.108], [3.452, 4.523, 10.66], [8.454, 5.859, 7.394], [5.183, 5.546, 15.099], [5.608, 1.663, 7.84], [9.691, 2.103, 13.614], [6.298, 7.531, 7.091], [2.445, 1.369, 20.85], [6.794, 1.251, 24.558], [2.59, 8.24, 20.532], [5.356, 1.25, 23.032], [1.25, 8.176, 18.909], [10.612, 4.746, 23.028], [6.468, 9.999, 22.745], [9.239, 4.744, 24.496], [3.942, 6.506, 22.552], [10.606, 1.25, 23.029], [3.542, 2.874, 15.99], [5.354, 8.252, 23.038], [3.94, 10.003, 22.55], [7.941, 9.999, 24.13], [9.2, 2.99, 22.544], [3.686, 6.433, 20.451], [7.944, 6.498, 24.13], [7.945, 2.995, 24.128], [0.968, 9.895, 15.026], [7.786, 8.248, 20.887], [3.983, 8.255, 24.51], [1.112, 4.864, 19.163], [6.774, 2.898, 19.157], [9.194, 6.5, 22.545], [9.093, 9.754, 20.34], [3.446, 10.118, 20.441], [1.542, 8.25, 24.557], [7.428, 4.824, 17.238], [2.691, 6.5, 24.134], [3.588, 2.882, 20.513], [6.477, 2.998, 22.737], [9.92, 1.093, 20.425], [1.91, 10.104, 19.047], [5.997, 1.089, 18.807], [1.228, 2.998, 22.737], [6.8, 4.746, 24.558], [8.496, 8.248, 16.961], [7.442, -0.315, 19.187], [8.372, 9.478, 15.385], [2.693, 2.998, 24.131], [9.827, 9.228, 18.397], [5.026, 8.211, 21.031], [1.22, 6.5, 22.744], [10.418, 8.248, 20.791], [1.218, 10.001, 22.744], [9.006, 6.6, 20.408], [2.689, 10.001, 24.134], [9.235, 8.25, 24.5], [10.32, 4.914, 20.874], [6.236, 8.377, 19.516], [3.984, 1.25, 24.506], [3.95, 2.996, 22.548], [9.523, 5.035, 16.998], [6.469, 6.501, 22.746], [1.548, 4.747, 24.557], [10.605, 8.251, 23.03], [5.36, 4.747, 23.033], [9.928, 3.746, 18.533], [6.611, 7.695, 16.062], [7.66, 5.173, 20.346], [9.191, 10.001, 22.543], [5.034, 4.677, 20.739], [7.686, 7.217, 18.57], [6.795, 8.249, 24.56], [5.102, 1.248, 20.856], [2.5, 4.641, 20.686], [1.542, 1.253, 24.558], [1.006, 5.085, 16.86], [6.273, 5.017, 18.91], [10.225, 6.467, 18.736], [3.988, 4.749, 24.502], [9.234, 1.245, 24.503], [8.72, 3.133, 20.326], [4.105, 1.859, 18.579], [2.25, 3.283, 18.467], [5.934, 9.992, 15.239], [9.487, 6.945, 15.974], [4.721, 4.211, 17.734], [4.86, 9.789, 18.934], [0.541, 1.108, 18.28], [9.944, 8.432, 14.007], [1.488, 9.051, 11.427], [6.234, 3.406, 15.888], [2.631, 5.342, 15.273], [6.173, 1.201, 16.84], [7.655, 1.425, 12.099], [2.31, 1.364, 14.457], [3.376, 8.501, 12.539], [5.125, 6.7, 19.006], [5.348, 8.03, 13.879], [1.179, 3.467, 14.603]]}, "notes_on_the_results": {"known_limit": "Where our DFT code holds a lanthanide's 4f shell in the core, it uses pslibrary's PAW files with an added f projector. That projector was set by agreement with VASP, so a repeat in VASP isn't wholly independent. "}, "run_times": ["melt and quench of 2 cells with the learned potential PET-MAD, 64 runs (163 atoms): 2,333 to 4,987 s each on 4 vCPUs (AMD EPYC, Intel Xeon).", "r²SCAN relaxation in our DFT code, 128 runs (163 atoms): 156 to 1,598 s each on 16 vCPUs (AMD EPYC, Intel Xeon).", "HSE06 single point in our DFT code, 4 runs (163 atoms): 1,265 to 1,348 s each on 16 vCPUs (AMD EPYC, Intel Xeon)."]}